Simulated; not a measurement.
{"formula": "GeSi", "crystal": "ordered SiGe", "space_group": "F-43m", "property": "how much a point defect lowers the lattice thermal conductivity", "of": {"defect": "B on Si's site", "site": "4c (0.25, 0.25, 0.25)", "charge": -1, "unpaired_electrons": 0, "guest's_distance_from_that_site_in_r²SCAN_Å": 0.0, "masses_amu": {"B": 10.8, "Si": 28.1}, "1e20_per_cm3_as_percent_of_the_atoms": 0.21}, "series": ["Defects on Si's site in ordered SiGe, at a charge of −1, as scatterers of heat", "B on Si's site in ordered SiGe, at each charge, as a scatterer of heat", "B on Si's site in different crystals, at a charge of −1, as a scatterer of heat"], "method": {"programs": "VASP 6.6.1 for the forces, phono3py 4.13 for three-phonon scattering and the Boltzmann equation, FourPhonon 1.3 for four-phonon scattering, and our own scripts for the sum over the three lowest branches, isotope scattering (by Tamura's formula), relaxations, force constants and T-matrix", "steps": ["The defect's spin and starting structure were taken from a separate search of ours in VASP, among several structures. By that search's energies in r²SCAN, set against HSE06's band edges, this is its stable charge for Fermi levels from 0.03 to 1.09 eV above the valence-band top, in a gap of 1.09 eV.", "It was relaxed in r²SCAN in supercells of 64 and 216 sites, and from r²SCAN's structure in HSE06 and in PBEsol in 64, each at that method's own lattice constants, in a uniform background charge. Since one k-point can distort a defect in the small supercell, r²SCAN relaxed it there with 4 symmetric ones, and the force that one alone then leaves was taken out of the other two methods' relaxations. Its distances and stretching constants are given for the large supercell in r²SCAN, and for the small one in the other two.", "In each of those, force constants were calculated for the guest and its first neighbours, and for any far-moved or spin-bearing atoms and their neighbours, by moves of ±0.02 Å, with symmetry used for equivalent atoms. In r²SCAN's small supercell that was done for the nearest 17 atoms, out to about the second neighbours, and every method takes the outer ones' part from there. HSE06 and PBEsol take the change from the small supercell to the large one from r²SCAN. Further out, to about 11 Å, the change in the force constants comes from the defect's strain and the pure crystal's third-order constants.", "Each phonon's rate of scattering is the T-matrix's, which holds to all orders for one defect in an endless crystal (after Mingo and others, 2010). It's averaged over the defect's orientations, multiplied by the concentration, and added to the phonon's other rates. A rate that is given for a frequency is a weighted mean over the phonons within about 12% of it, each scaled to it as the fourth power (or within about 20% and as the square, for the pure crystal's). So near a sharp resonance it can be far from the rate at that very frequency. Mass and bonds interfere, so their separate parts don't add up to the whole. A resonance here is a frequency at which one scattering channel's phase shift rises through an odd multiple of π/2, where that channel scatters as strongly as it can. It may be sharp or very broad, and is counted only if the shift goes on by at least 0.1π before it falls back. The shifts are found with the crystal's spectrum smoothed over about 0.2% of its highest frequency, so a resonance that needs a sharper feature of that spectrum, such as a flat band's edge, isn't counted. In 200 tests on coarser grids of frequencies and wavevectors, 96% gave the same result within 3%. In the others the lowest resonance moved by up to 60%, or was found on only one grid.", "The pure crystal was relaxed in each method, at 0 K and with no thermal expansion. HSE06's was relaxed in r²SCAN with the hybrid's change in the forces and stress added, as found in a supercell of 64 atoms.", "Its harmonic force constants come from moving each atom by ±0.02 Å, in r²SCAN in a supercell of 216 atoms. HSE06's and PBEsol's are those, plus the method's own difference from r²SCAN in 64 atoms. Each supercell has one k-point, away from Γ, and a cutoff of 420 eV. The host's Ge has its d shell in the PAW core. The dipoles' long-range part has VASP's Born charges in PBEsol, and the electronic permittivity in r²SCAN from our DFT code.", "Its third- and fourth-order constants were fitted to the forces in small, randomly shaken supercells, in r²SCAN and in PBEsol. HSE06 has no fit of its own. It takes r²SCAN's, with the third order multiplied by 1.01, the ratio of the two methods' cubic forces in one shaken supercell.", "The conductivity is the lattice's alone, with three-phonon, four-phonon and natural isotope scattering, and is a mean over directions unless one is named. Relaxation times were summed over a mesh of 29,791 wavevectors, except in the three lowest branches, which our own script summed over 6,000 distinct ones that crowd towards Γ. There the three- and four-phonon rates are interpolated, with the three-phonon ones near Γ calculated on meshes two and four times as fine. For longer waves than were calculated, both are taken to fall as the square of the frequency. What the full solution of the Boltzmann equation adds to the relaxation times' result was taken from a mesh of 9,261 wavevectors, and the tunnelling between branches was added."], "known_error": "This method missed our pass mark against measurements at 300 K. For 11 impurities that give few free carriers, r²SCAN's added thermal resistivity is typically off by a factor of 1.6, either way, where the mark was 1.5. The worst three are off by 2.5 to 3, and the conductivity itself typically by 22%. Of 21 pairs of their samples that differ clearly, 15 are in the right order. A twelfth impurity gave no result. It's much worse for dopants that give free carriers. For five in Si, 3C-SiC and GaN, the measured added resistivity is typically four times r²SCAN's, and can be far more, probably because the carriers' own scattering is left out. So these values aren't those of a crystal with that many free carriers. The change in the force constants is cut off beyond the nearest atoms, in every method alike. Against r²SCAN's own forces for a frozen sound wave, on ten dopants, that put the bonds' part of the scattering off by about 10% in the middle of the acoustic band, and by a typical factor of 1.5 (2.7 at worst) at the lowest frequencies tested, either way. Against published calculations of 12 defects, r²SCAN's added resistivity is within 40% for nine. For three shallow dopants it's about two to four times smaller than theirs, which we haven't explained."}, "results": {"r²SCAN": {"mean_conductivity_at_300_K_without_free_carriers_W_per_m_K": {"pure": 128, "1e17 per cm³": 128, "1e18 per cm³": 127, "1e19 per cm³": 124, "1e20 per cm³": 102, "1e21 per cm³": 58.8}, "defects_per_cm3_that_lower_it_by": {"a tenth": 3.7e+19, "half": 7.6e+20}, "with_1e20_defects_per_cm3": {"fall_at_300_K_percent": 20, "added_thermal_resistivity_at_300_K_m_K_per_kW": 2.0, "conductivity_at_300_K_with_part_of_the_scattering_W_per_m_K": {"the change of mass alone": 121, "the change of the bonds alone": 106}, "other_conductivities_W_per_m_K": {"at 200 K": {"pure": 194, "with_defects": 153}, "at 400 K": {"pure": 95.0, "with_defects": 77.7}, "at 600 K": {"pure": 61.1, "with_defects": 52.4}, "with boundaries that limit free paths to 20 nm, at 300 K": {"pure": 10.5, "with_defects": 9.23}, "with boundaries that limit free paths to 100 nm, at 300 K": {"pure": 29.5, "with_defects": 23.1}, "with boundaries that limit free paths to 1000 nm, at 300 K": {"pure": 73.1, "with_defects": 54.7}}, "below_which_half_of_the_heat_is_carried_by_relaxation_times_at_300_K": {"frequency_THz": {"pure": 2.1}, "free_path_nm": {"pure": 780}}, "mean_scattering_rates_of_phonons_at_300_K_per_ns": {"0.5 THz": {"by_the_defects": 0.00098, "by_their_mass_alone": 0.00054, "by_their_bonds_alone": 0.00044, "in_the_pure_crystal": 0.74}, "1 THz": {"by_the_defects": 0.018, "by_their_mass_alone": 0.0089, "by_their_bonds_alone": 0.0094, "in_the_pure_crystal": 1.9}, "1.5 THz": {"by_the_defects": 0.12, "by_their_mass_alone": 0.048, "by_their_bonds_alone": 0.071, "in_the_pure_crystal": 2.6}, "2 THz": {"by_the_defects": 0.58, "by_their_mass_alone": 0.18, "by_their_bonds_alone": 0.42, "in_the_pure_crystal": 4.0}, "3 THz": {"by_the_defects": 13, "by_their_mass_alone": 2.0, "by_their_bonds_alone": 11, "in_the_pure_crystal": 22}, "4 THz": {"by_the_defects": 40, "by_their_mass_alone": 3.4, "by_their_bonds_alone": 29, "in_the_pure_crystal": 33}}}, "lowest_resonance": {"frequency_THz": 4.8}, "the_guest's_neighbours": [{"to": "4 Ge", "distance_Å": 2.15, "stretching_constant_eV_per_Å2": 6.0}], "Si's_neighbours_in_the_pure_crystal": [{"to": "4 Ge", "distance_Å": 2.4, "stretching_constant_eV_per_Å2": 7.3}], "principal_stiffnesses_against_moving_that_atom_alone_eV_per_Å2": {"B": [11.8, 11.8, 11.8], "Si in the pure crystal": [13.1, 13.1, 13.1]}}, "HSE06": {"mean_conductivity_at_300_K_without_free_carriers_W_per_m_K": {"pure": 133, "1e17 per cm³": 133, "1e18 per cm³": 133, "1e19 per cm³": 129, "1e20 per cm³": 105, "1e21 per cm³": 60.6}, "defects_per_cm3_that_lower_it_by": {"a tenth": 3.4e+19, "half": 7.3e+20}, "with_1e20_defects_per_cm3": {"fall_at_300_K_percent": 21, "added_thermal_resistivity_at_300_K_m_K_per_kW": 2.0, "conductivity_at_300_K_with_part_of_the_scattering_W_per_m_K": {"the change of mass alone": 126, "the change of the bonds alone": 109}, "other_conductivities_W_per_m_K": {"at 200 K": {"pure": 203, "with_defects": 159}, "at 400 K": {"pure": 99.5, "with_defects": 80.3}, "at 600 K": {"pure": 64.4, "with_defects": 54.5}, "with boundaries that limit free paths to 20 nm, at 300 K": {"pure": 10.7, "with_defects": 9.4}, "with boundaries that limit free paths to 100 nm, at 300 K": {"pure": 30.5, "with_defects": 23.4}, "with boundaries that limit free paths to 1000 nm, at 300 K": {"pure": 75.5, "with_defects": 55.5}}, "below_which_half_of_the_heat_is_carried_by_relaxation_times_at_300_K": {"frequency_THz": {"pure": 2.2}, "free_path_nm": {"pure": 810}}, "mean_scattering_rates_of_phonons_at_300_K_per_ns": {"0.5 THz": {"by_the_defects": 0.001, "by_their_mass_alone": 0.00053, "by_their_bonds_alone": 0.00048, "in_the_pure_crystal": 0.68}, "1 THz": {"by_the_defects": 0.019, "by_their_mass_alone": 0.0087, "by_their_bonds_alone": 0.01, "in_the_pure_crystal": 1.9}, "1.5 THz": {"by_the_defects": 0.12, "by_their_mass_alone": 0.047, "by_their_bonds_alone": 0.077, "in_the_pure_crystal": 2.6}, "2 THz": {"by_the_defects": 0.58, "by_their_mass_alone": 0.18, "by_their_bonds_alone": 0.44, "in_the_pure_crystal": 3.8}, "3 THz": {"by_the_defects": 13, "by_their_mass_alone": 2.0, "by_their_bonds_alone": 11, "in_the_pure_crystal": 22}, "4 THz": {"by_the_defects": 42, "by_their_mass_alone": 3.4, "by_their_bonds_alone": 32, "in_the_pure_crystal": 30}}}, "lowest_resonance": {"frequency_THz": 4.8}, "the_guest's_neighbours": [{"to": "4 Ge", "distance_Å": 2.15, "stretching_constant_eV_per_Å2": 6.1}], "Si's_neighbours_in_the_pure_crystal": [{"to": "4 Ge", "distance_Å": 2.4, "stretching_constant_eV_per_Å2": 7.7}], "principal_stiffnesses_against_moving_that_atom_alone_eV_per_Å2": {"B": [12.3, 12.3, 12.3], "Si in the pure crystal": [13.5, 13.5, 13.5]}}, "PBEsol": {"mean_conductivity_at_300_K_without_free_carriers_W_per_m_K": {"pure": 107, "1e17 per cm³": 107, "1e18 per cm³": 107, "1e19 per cm³": 104, "1e20 per cm³": 85.3, "1e21 per cm³": 49.3}, "defects_per_cm3_that_lower_it_by": {"a tenth": 3.6e+19, "half": 7.5e+20}, "with_1e20_defects_per_cm3": {"fall_at_300_K_percent": 21, "added_thermal_resistivity_at_300_K_m_K_per_kW": 2.4, "conductivity_at_300_K_with_part_of_the_scattering_W_per_m_K": {"the change of mass alone": 102, "the change of the bonds alone": 88.4}, "other_conductivities_W_per_m_K": {"at 200 K": {"pure": 168, "with_defects": 130}, "at 400 K": {"pure": 77.5, "with_defects": 63.6}, "at 600 K": {"pure": 48.1, "with_defects": 41.7}, "with boundaries that limit free paths to 20 nm, at 300 K": {"pure": 9.7, "with_defects": 8.39}, "with boundaries that limit free paths to 100 nm, at 300 K": {"pure": 26.1, "with_defects": 19.9}, "with boundaries that limit free paths to 1000 nm, at 300 K": {"pure": 61.0, "with_defects": 45.1}}, "below_which_half_of_the_heat_is_carried_by_relaxation_times_at_300_K": {"frequency_THz": {"pure": 1.9}, "free_path_nm": {"pure": 840}}, "mean_scattering_rates_of_phonons_at_300_K_per_ns": {"0.5 THz": {"by_the_defects": 0.0014, "by_their_mass_alone": 0.00067, "by_their_bonds_alone": 0.00076, "in_the_pure_crystal": 0.9}, "1 THz": {"by_the_defects": 0.028, "by_their_mass_alone": 0.011, "by_their_bonds_alone": 0.017, "in_the_pure_crystal": 2.1}, "1.5 THz": {"by_the_defects": 0.2, "by_their_mass_alone": 0.064, "by_their_bonds_alone": 0.13, "in_the_pure_crystal": 2.7}, "2 THz": {"by_the_defects": 1.5, "by_their_mass_alone": 0.3, "by_their_bonds_alone": 1.2, "in_the_pure_crystal": 7.5}, "3 THz": {"by_the_defects": 36, "by_their_mass_alone": 3.6, "by_their_bonds_alone": 32, "in_the_pure_crystal": 34}, "4 THz": {"by_the_defects": 53, "by_their_mass_alone": 3.7, "by_their_bonds_alone": 46, "in_the_pure_crystal": 35}}}, "lowest_resonance": {"frequency_THz": 4.4}, "the_guest's_neighbours": [{"to": "4 Ge", "distance_Å": 2.15, "stretching_constant_eV_per_Å2": 6.0}], "Si's_neighbours_in_the_pure_crystal": [{"to": "4 Ge", "distance_Å": 2.41, "stretching_constant_eV_per_Å2": 7.2}], "principal_stiffnesses_against_moving_that_atom_alone_eV_per_Å2": {"B": [11.7, 11.7, 11.7], "Si in the pure crystal": [12.3, 12.3, 12.3]}}}, "agreement": "At 300 K, 1e20 of these defects per cm³ lower the mean conductivity by 20% in r²SCAN, 21% in HSE06 and 21% in PBEsol. So the methods roughly agree on the added resistivity, whose largest value is 1.22 times the smallest. Beside that of the Si that it replaces, the guest's mean stiffness is 10% lower in r²SCAN, 8% lower in HSE06 and 5% lower in PBEsol. In every method the change of the bonds alone scatters more than that of mass. The lowest resonance is at 4.8 THz in r²SCAN, 4.8 THz in HSE06 and 4.4 THz in PBEsol.", "structure": {"host": {"cell_in_Å": {"r²SCAN": {"a": 5.553}, "HSE06": {"a": 5.546}, "PBEsol": {"a": 5.56}}, "sites_in_r²SCAN": [["Ge", "4a", 0.0, 0.0, 0.0], ["Si", "4c", 0.25, 0.25, 0.25]], "starting_structure": "a calculated one from the Materials Project"}, "the_guest's_place_in_r²SCAN_as_fractions_of_the_cell": [0.25, 0.25, 0.25], "nearby_atoms_in_r²SCAN_in_Å_from_the_guest_with_x_along_a_and_y_in_the_plane_of_a_and_b": [["B", 0.0, 0.0, 0.0], ["Ge", -1.24, -1.24, -1.25], ["Ge", 1.24, 1.24, -1.24], ["Ge", 1.25, -1.24, 1.24], ["Ge", -1.24, 1.25, 1.24], ["Si", -2.72, -2.72, -0.02], ["Si", -2.72, -0.01, -2.73], ["Si", 2.73, -0.01, 2.72], ["Si", 0.02, -2.72, 2.72], ["Si", 2.73, -2.72, 0.01], ["Si", -0.01, -2.72, -2.73], ["Si", -2.72, 2.73, 0.01], ["Si", -2.72, 0.02, 2.72], ["Si", -0.01, 2.73, 2.72], ["Si", 2.73, 2.73, -0.02], ["Si", 0.02, 2.73, -2.73], ["Si", 2.73, 0.02, -2.73]]}, "notes": {"on all the methods": ["These values are for this defect alone, spread at random, with no clusters or precipitates. The higher concentrations may be far more than the crystal can dissolve.", "A charged defect comes with free carriers or with other defects that balance its charge, and their own scattering is left out, as is any heat that carriers conduct. For a shallow dopant, the free carriers can scatter more than the dopant does.", "Spin–orbit coupling is left out.", "In r²SCAN, the added resistivity at 1e20 per cm³ changes by 0.83% without the finest mesh of wavevectors, by relaxation times, and by under 0.1% if the second neighbours' own force constants come from the strain alone.", "The real material's atoms are disordered, which scatters phonons strongly. This ordered model conducts much better, so a defect lowers its conductivity by a larger share.", "The pure crystal's own force constants and scattering rates were calculated once beforehand, in 105 core-hours, which the runs below leave out.", "VASP prints its BRMIX warning once in a charged cell's first, rough run, since that starts from neutral atoms' density. That one is harmless."]}, "run_times": ["r²SCAN relaxation in VASP, 2 runs (64 to 216 atoms): 349 to 766 s each on 32 vCPUs (AMD EPYC).", "r²SCAN relaxation in VASP (64 atoms): 66 s on 16 vCPUs (AMD EPYC).", "r²SCAN force constants in VASP (64 atoms): 525 s on 16 vCPUs (AMD EPYC).", "the change in the force constants, and the supercell's stability, 4 runs: 2 to 3 s each on 4 vCPUs (AMD EPYC, Intel Xeon).", "r²SCAN force constants in VASP, 2 runs (216 atoms): 872 to 1,704 s each on 32 vCPUs (AMD EPYC, Intel Xeon).", "the T-matrix, and the Boltzmann equation in phono3py, 3 runs: 309 to 410 s each on 16 vCPUs (AMD EPYC).", "the scattering's phase shifts, for any resonances, 3 runs: 59 to 99 s each on 16 vCPUs (AMD EPYC, Intel Xeon).", "HSE06 relaxation in VASP (64 atoms): 306 s on 16 vCPUs (AMD EPYC).", "HSE06 force constants in VASP (64 atoms): 1,447 s on 16 vCPUs (AMD EPYC).", "PBEsol relaxation in VASP (64 atoms): 83 s on 16 vCPUs (AMD EPYC).", "PBEsol force constants in VASP (64 atoms): 175 s on 16 vCPUs (AMD EPYC)."]}